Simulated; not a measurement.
{"formula": "MgMnGe2O6", "space_group": "C2/c", "property": "surface energy and band edges", "of": {"face": "(0 0 1)", "termination": "2 O, with O at 0.20 Å beneath it as cut"}, "method": {"name": "r²SCAN+U (U = 1.7 eV on Mn) on a slab, with HSE06 for the band edges that are marked so", "program": "dft", "known_error": "Magnets with a gap are untested, and on ten faces of other crystals ionisation energies were on average 0.8 eV too low in r²SCAN and 0.4 eV off in HSE06, and up to 1.7 and 1.1 too low. No slab in those tests had a U."}, "notes": ["The cut parts groups that share a corner in the crystal, and leaves the bridging O on only one of them. Such a face may bond again in a way that wasn't found, and lie much lower.", "The slab was started in the crystal's magnetic order, and no other was tried at the face.", "The band edges are the crystal's own, and leave out the face's states in the gap.", "The moments are sizes, for each element's outermost atoms, however deep those lie. Each is within a sphere whose radius is about 0.4 of its atom's shortest bond, so a change in that bond at the face changes the value by that alone.", "The cut breaks 4.5 Ge–O (1.81 Å), 4.5 Mg–O (2.01 Å) and 4.5 Mn–O (2.17 Å) bonds per nm², for the two new faces together.", "With a U, the d or f electrons at a face may have several states, and no other was sought.", "The slab is bare and stoichiometric. A learned potential (PET-OMat) chose its cut and starting positions, from which r²SCAN+U relaxed it, with its middle held. A reconstruction may have been missed.", "The remaining notes are on the crystal's structure and ground state.", "In our tests on oxides of divalent Mn or Ni, the gap in r²SCAN with a U was mostly too narrow, by up to 1.8 eV.", "r²SCAN+U can choose the wrong magnetic order, or give one to a crystal that really has none."], "caution": "Some of these results are doubtful; see the notes after them.", "values": {"surface_energy_J_per_m2": 1.3, "ionisation_energy_eV": 5.98, "electron_affinity_eV": 4.17, "ionisation_energy_hse06_eV": 6.64, "electron_affinity_hse06_eV": 3.86, "gap_at_face_eV": 1.43, "filled_surface_states_above_valence_top_eV": 0.38, "tensile_surface_stress_averaged_over_directions_N_per_m": 1.7, "outer_atoms_move_out_from_slab_middle_A": {"O": {"least": -0.2, "greatest": -0.09}}, "moment_within_spheres_of_topmost_atoms_μB": {"Mn": 4.04}, "their_moment_within_spheres_in_the_crystal_μB": {"Mn": 4.21}}, "structure": {"cell": {"a": 9.729, "b": 9.165, "c": 5.192, "beta": 100.08}, "sites": [["Mg", "4e", 0, 0.2272, 0.25], ["Mn", "4e", 0, 0.593, 0.25], ["Ge", "8f", 0.1977, 0.0935, 0.786], ["O", "8f", 0.1147, 0.2358, 0.6115], ["O", "8f", 0.1206, 0.4024, 0.1429], ["O", "8f", 0.1407, 0.0688, 0.0974]], "relaxed_in": "r²SCAN+U (U = 1.7 eV on Mn)", "starting_structure": "a calculated one from the Materials Project", "slab": {"atoms": 80, "thickness_A": 20.4, "surface_cell": {"a": 6.68, "b": 6.68, "gamma": 93.4}}}, "ground_state": {"method": "r²SCAN+U", "program": "dft", "energy_above_hull_meV_per_atom": 16, "magnetic_order": "antiferromagnetic"}, "notes_on_the_results": {"notes": ["Relaxing moves Ge atoms by up to 1.1 Å, so the values are of a face that has rearranged, and may no longer end as it was cut.", "The remaining notes are on the crystal's structure and ground state.", "The crystal lies 16 meV per atom above another structure of this formula, one built by analogy with a form of CaMgGe₂O₆, in space group C2/c too but with its atoms arranged differently."]}, "run_times": {"this_property": ["The learned potential PET-OMat, first guess at the structure, which DFT may not use (20 atoms): 15 s on 4 vCPUs (AMD EPYC).", "The learned potential PET-OMat, screening and relaxations of candidate slabs, 4 runs: from 83 s (at most 96 atoms, 1 face) to 8.2 min (at most 200 atoms, 3 faces) on 16 vCPUs, summing to 18 min.", "r²SCAN+U relaxation in a fixed cell, 6 runs (spin-polarised, cell with vacuum): from 43 s (40 atoms, 12 k-points, 5 steps) to 2.6 min (100 atoms, 8 k-points, 3 steps) on 16 vCPUs, summing to 7.5 min.", "r²SCAN+U single point, 10 runs (spin-polarised): from 15 s (20 atoms, 72 k-points) to 85 s (100 atoms, 12 k-points, cell with vacuum) on 16 vCPUs, summing to 6.7 min.", "r²SCAN+U single point, 2 runs (20 atoms, spin-polarised): 17 s (45 k-points) and 33 s (48 k-points) on 4 vCPUs (AMD EPYC).", "r²SCAN+U single point with band energies, 3 runs (spin-polarised, cell with vacuum): from 2.0 min (80 atoms, 9 k-points, bands at 20 k-points) to 3.0 min (100 atoms, 12 k-points, bands at 22 k-points) on 16 vCPUs (AMD EPYC), summing to 7.1 min.", "r²SCAN+U single point with band energies (20 atoms, 36 k-points, bands at 1 k-point, spin-polarised): 18 s on 4 vCPUs (AMD EPYC).", "HSE06 single point with band energies (20 atoms, 36 k-points, bands at 1 k-point, spin-polarised): 34 s on 16 vCPUs (AMD EPYC).", "HSE06 single point, 3 runs (spin-polarised, cell with vacuum): from 83 s (40 atoms, 6 k-points) to 2.5 min (60 atoms, 6 k-points) on 16 vCPUs (AMD EPYC), summing to 6.1 min.", "Together these used 12 vCPU-hours.", "These runs were for 3 cuts of its faces together."]}}